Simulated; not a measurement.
{"formula": "CuScSnSe3", "space_group": "P2_1/m", "property": "effective masses", "method": {"name": "r²SCAN without spin–orbit coupling or phonons, as the bare bands' conductivity masses, averaged over each edge's carriers at 300 K", "program": "The DFT code and BoltzTraP2 26.3.1", "known_error": "In our tests against HSE06 with spin–orbit coupling, r²SCAN's mean masses were 8% off for the electrons of 12 semiconductors and 13% off for the holes of nine, which were mostly too light."}, "notes": ["A carrier's mass is the harmonic mean over directions.", "The distance to the next band is the least at one k-point, among the states within 0.1 eV of the edge.", "Spin–orbit coupling on its heavy atoms can change the masses markedly.", "Coordinates of k are in the reciprocal axes of the conventional cell.", "The remaining notes are on the crystal's structure and ground state.", "r²SCAN puts Cu's and Ag's filled d levels too high, so such a compound's gap is typically 0.6 to 1.1 eV too narrow, and can close."], "caution": "Some of these results are doubtful; see the notes after them.", "structure": {"cell": {"a": 8.185, "b": 3.919, "c": 8.803, "beta": 104.96}, "sites": [["Cu", "2e", 0.0794, 0.25, 0.0819], ["Sc", "2e", 0.6763, 0.25, 0.6658], ["Sn", "2e", 0.1963, 0.25, 0.7407], ["Se", "2e", 0.1046, 0.25, 0.3661], ["Se", "2e", 0.5601, 0.25, 0.3437], ["Se", "2e", 0.7626, 0.25, 0.9809]], "relaxed_in": "r²SCAN", "starting_structure": "a calculated one from the Alexandria database"}, "values": {"electron_mass_mₑ": 0.81, "electron_masses_by_direction_mₑ": {"along b": 0.46, "at 17° from [10−1]": 1.0, "at 13° from [101]": 1.8}, "electron_density_of_states_mass_mₑ": 1.8, "effective_density_of_conduction_states_at_300_K_per_cm3": 6e+19, "conduction_bottom_at": "near k = (0.01, 0, 0.22)", "distance_to_the_next_conduction_band_eV": 0.0, "hole_mass_mₑ": 1.5, "hole_masses_by_direction_mₑ": {"along b": 0.7, "at 11° from a": 3.2, "at 11° from the normal to the ab plane": 3.6}, "hole_density_of_states_mass_mₑ": 3.5, "effective_density_of_valence_states_at_300_K_per_cm3": 1.7e+20, "valence_top_at": "near k = (0.37, 0.06, −0.4)", "distance_to_the_next_valence_band_eV": 0.06}, "ground_state": {"method": "r²SCAN", "program": "dft", "energy_above_hull_meV_per_atom": 51, "magnetic_order": "none"}, "notes_on_the_results": {"notes": ["HSE06 puts the conduction bottom at zone-boundary point k = (0, 0.5, 0), so the electrons' masses may differ from these."]}, "run_times": {"this_property": ["r²SCAN single point with band energies, 2 runs (12 atoms, 36 k-points): 20 s (bands at 2 k-points) and 46 s (bands at 59 k-points) on 4 vCPUs (Intel Xeon).", "r²SCAN single point with band energies, 5 runs (12 atoms, 36 k-points): from 13 s to 26 s (both of those: bands at 320 k-points) on 16 vCPUs, summing to 96 s.", "BoltzTraP2, band interpolation and Boltzmann transport (12 atoms, 6 bands, 759 irreducible k-points): 28 s on 4 vCPUs (AMD EPYC).", "Together these used 32 vCPU-minutes."]}}